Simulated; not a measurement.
{"material": "amorphous SiO₂/largely crystalline HfO₂ with an oxide layer of 75% Sc and 25% C", "family": "dipole layers between amorphous silica and largely crystalline hafnia", "design": {"dopant": "Sc", "codopant": "C", "share": 25}, "added_cations_1e14_per_cm2": {"C": 1.81, "Sc": 5.44}, "method": "Learned potentials made this structure. NEP89 quenched the two films, and PET-MAD relaxed them, and then, with every mass set to 25 u, melted the middle of the stack at 5000 K, held it at 3200 K for 4.5 ps, cooled it to 1400 K in 9 ps and then to 100 K, and relaxed it. r²SCAN at 500 eV (PAW, Γ point, dipole correction) then relaxed it for up to 12 steps, towards 0.12 eV/Å. Atoms tagged 0 stayed where the potentials put them, and those tagged 2 moved as one body. The undoped stacks' and crystalline oxides' values were calculated beforehand in the DFT code, with the same PAW files. A threshold shift is the vacuum step of a blank, which is the same stack with a layer of HfO₂, less this stack's. In trials with C alone, no chain of bonds joined the silica to the hafnia in 12 of 16 cells. The shift of such a cell is that of two separate faces with the oxide between them, and not of a bonded gate stack. About half of the carbon was free CO₂.", "check_against_measurements": "This method missed its check: for six elements, differences between mean shifts were 0.32 V off, where 0.25 was allowed and predicting no change gives 0.44. That supports a large change's direction, and not its size. The other quantities are unchecked. No measured shift was compared for C. Measured with Sc alone, in other stacks: −0.05 V for a whole film of its oxide, with fixed charge taken out (Adachi et al., ECS Transactions 11(4), 157, 2007).", "limits": "There is no silicon channel, gate metal or fixed charge, and the layer was put at the interface by hand. The potentials have no explicit long-range electrostatics. PET-MAD's energies favour large dipoles more than r²SCAN's do, so it probably exaggerates differences between layers. The slab's free faces can set its gap. The melt's height is fixed by an assumed volume for each oxide, which the added thickness mostly repeats.", "note": "This is one small glass. Its step scatters from glass to glass by 0.6 to 1.2 V, depending on the layer, so only the mean of many is a prediction. A state's shares are as the DFT code divides it among the atoms, and another division would give other shares.", "zero_of_the_shifts": "The blank only adds HfO₂ to HfO₂, which should shift nothing, yet its vacuum step lies 0.26 ± 0.05 V from that of the stack with no layer, for an unknown cause. So the zero of these shifts is unsure by about that much, and those from the blank were mostly more negative than the measured ones. This layer's mean shift is negative from the blank and positive from the stack with no layer, so the calculation doesn't show which way it moves a threshold.", "threshold_shift_of_all_cells_V": {"mean": -0.112, "standard_error": 0.085, "cells": 128, "mean_from_the_stack_with_no_layer": 0.152}, "r2SCAN": {"vacuum_step_hafnia_less_silica_eV": -0.736, "slab_gap_eV": 3.945, "highest_filled_state_shares": {"O": 0.95, "Si": 0.0, "Hf": 0.05, "Sc": 0.0, "C": 0.0}, "lowest_empty_state_shares": {"O": 0.24, "Si": 0.03, "Hf": 0.03, "Sc": 0.69, "C": 0.02}, "threshold_shift_V": -0.89, "largest_force_left_eV_per_angstrom": 0.102, "dopants": {"C": {"effective_coordination_number": 2.97, "oxygen_bond_angstrom": 1.281, "share_of_its_oxygens_on_Si": 0.0, "share_of_its_oxygens_on_Hf": 0.5}, "Sc": {"effective_coordination_number": 4.61, "oxygen_bond_angstrom": 2.049, "share_of_its_oxygens_on_Si": 0.31, "share_of_its_oxygens_on_Hf": 0.62}}, "Si_O_Si_bridges": 43, "oxygens_on_one_Si": 10, "O_O_bonds": 0}, "structure_from_the_learned_potentials": {"cell_angstrom": [10.5, 10.5, 29.0], "elements": "O Si O O O O O O O O O O O Si Si Si O O Si Si O O O O Si Si O Si Si O Si O Si O O O O Si O Si Si O O O Si O O O O O Si O O O O O O O Si O Si O Si O O Si Si Si Si O O O O Hf O O O Hf O O O Hf O O Hf O O Hf Hf O O Hf O O O O Hf O O O O Hf Hf O Hf O Hf Hf O Hf O O O Hf O O Hf O O Hf O O O Hf Hf O Hf O O O O Hf Hf O O Hf O O O O O Hf O O O O Sc O O Sc O O O O Sc O O O C C O O Sc Sc Sc", "tags": "100110001110111100110010000011100110110001111101011010011110000111001100121121222111221122211111122121222221211212221121221121112212211221112221111111111111111111111", "positions_angstrom": [[2.298, 7.13, 18.172], [8.002, 7.991, 5.937], [7.133, 3.147, 7.308], [7.884, 6.532, 9.384], [10.225, 3.538, 10.115], [8.863, 3.274, 5.4], [6.727, 7.056, 5.55], [1.797, 2.548, 8.387], [10.272, 7.326, 11.791], [2.55, 3.021, 11.717], [3.58, 8.504, 10.247], [3.029, 1.208, 6.473], [9.937, 9.892, 12.003], [6.014, 0.98, 10.773], [9.214, 3.457, 11.474], [3.32, 7.694, 11.641], [7.755, 9.486, 5.276], [6.931, 1.698, 5.051], [4.014, 3.061, 10.977], [2.293, 2.227, 13.188], [6.109, 5.636, 7.683], [7.339, 0.576, 7.412], [9.307, 1.915, 11.952], [2.779, 5.827, 8.289], [5.842, 5.8, 6.096], [6.678, 1.872, 8.178], [9.803, 2.257, 7.856], [6.895, 0.259, 5.853], [4.798, 9.082, 9.35], [10.337, 8.205, 14.242], [0.741, 7.589, 13.095], [10.271, 7.116, 8.068], [10.006, 3.238, 6.538], [1.193, 1.125, 12.776], [4.484, 1.576, 10.684], [5.298, 10.439, 5.855], [5.158, 5.941, 9.999], [6.502, 4.153, 12.594], [10.113, 4.796, 6.983], [2.876, 5.554, 6.689], [8.895, 7.682, 8.727], [6.976, 1.842, 9.751], [7.645, 3.879, 11.468], [7.774, 8.307, 12.13], [9.204, 8.539, 11.481], [1.72, 3.555, 13.921], [8.03, 8.326, 7.522], [3.666, 3.935, 9.69], [1.516, 6.285, 6.104], [3.664, 1.626, 13.734], [10.494, 0.843, 11.702], [4.183, 9.732, 8.021], [5.056, 3.812, 11.94], [0.881, 2.665, 5.888], [4.234, 6.1, 5.966], [9.188, 8.747, 9.868], [4.638, 7.58, 12.492], [5.808, 9.99, 10.224], [3.609, 5.544, 9.666], [3.01, 3.944, 6.496], [10.464, 6.344, 6.644], [6.355, 4.455, 5.281], [4.367, 0.51, 7.059], [9.951, 4.441, 12.484], [0.462, 1.054, 10.132], [6.305, 6.514, 9.001], [2.219, 2.569, 6.807], [7.271, 3.165, 5.695], [0.333, 2.331, 9.129], [5.76, 7.98, 8.719], [9.401, 7.14, 5.638], [5.075, 1.674, 7.961], [2.625, 9.606, 18.912], [9.234, 10.055, 23.521], [4.907, 6.432, 15.213], [5.676, 2.134, 18.391], [5.734, 8.592, 22.127], [7.329, 3.257, 18.137], [2.234, 0.814, 21.941], [2.235, 3.34, 22.129], [7.484, 0.848, 23.896], [7.473, 8.358, 18.627], [7.575, 6.991, 15.182], [7.181, 4.638, 19.398], [7.483, 7.473, 22.417], [3.982, 6.099, 23.888], [7.257, 7.336, 20.332], [6.592, 5.285, 15.284], [2.234, 10.057, 23.522], [3.985, 8.907, 23.948], [9.232, 0.809, 21.938], [5.857, 0.73, 19.807], [7.429, 2.037, 20.251], [5.873, 9.721, 14.223], [5.881, 4.17, 16.895], [4.04, 4.749, 19.276], [9.319, 8.066, 15.981], [3.984, 0.849, 23.892], [2.234, 8.59, 22.13], [8.403, 4.547, 16.456], [5.735, 6.066, 21.936], [2.188, 5.997, 19.825], [3.984, 2.224, 22.422], [9.234, 3.335, 22.132], [5.734, 4.808, 23.518], [7.481, 3.659, 23.947], [3.982, 7.475, 22.419], [4.062, 3.398, 17.833], [7.483, 8.907, 23.944], [5.607, 1.28, 14.018], [4.009, 1.497, 20.307], [0.485, 3.656, 23.947], [6.572, 5.642, 13.212], [5.735, 10.058, 23.521], [9.236, 8.586, 22.129], [0.481, 6.097, 23.897], [9.216, 0.954, 19.848], [4.029, 7.222, 20.262], [9.237, 6.058, 21.936], [2.165, 0.793, 19.799], [2.228, 6.063, 21.938], [3.985, 3.658, 23.947], [0.509, 2.076, 20.238], [0.74, 8.476, 18.52], [0.484, 7.47, 22.422], [5.854, 1.195, 15.939], [5.784, 5.96, 19.842], [0.221, 10.191, 19.467], [0.485, 8.906, 23.949], [7.483, 6.1, 23.888], [7.761, 9.231, 16.685], [2.234, 4.807, 23.52], [7.483, 2.222, 22.422], [0.74, 7.346, 20.282], [0.989, 4.685, 19.072], [0.484, 2.221, 22.421], [5.734, 3.341, 22.127], [2.397, 2.11, 18.244], [6.533, 3.338, 14.04], [0.364, 9.049, 16.693], [5.737, 0.815, 21.94], [9.234, 4.806, 23.521], [0.482, 0.846, 23.893], [7.738, 10.082, 19.649], [4.276, 8.304, 16.273], [0.046, 3.879, 16.372], [1.291, 4.764, 12.156], [9.142, 2.256, 18.245], [9.263, 7.622, 18.089], [0.591, 3.059, 18.297], [3.009, 4.152, 16.424], [10.102, 5.948, 15.917], [5.865, 7.105, 18.184], [6.55, 1.117, 12.25], [6.381, 7.849, 13.375], [2.072, 8.323, 12.467], [2.776, 6.146, 10.989], [2.767, 6.86, 15.532], [3.954, 7.191, 15.671], [9.661, 4.802, 16.263], [1.346, 6.124, 13.533], [5.504, 9.726, 18.442], [5.912, 9.784, 16.235], [1.707, 5.063, 15.352], [4.021, 8.236, 18.435]]}, "structure_after_r2SCAN": {"cell_angstrom": [10.5, 10.5, 29.0], "elements": "O Si O O O O O O O O O O O Si Si Si O O Si Si O O O O Si Si O Si Si O Si O Si O O O O Si O Si Si O O O Si O O O O O Si O O O O O O O Si O Si O Si O O Si Si Si Si O O O O Hf O O O Hf O O O Hf O O Hf O O Hf Hf O O Hf O O O O Hf O O O O Hf Hf O Hf O Hf Hf O Hf O O O Hf O O Hf O O Hf O O O Hf Hf O Hf O O O O Hf Hf O O Hf O O O O O Hf O O O O Sc O O Sc O O O O Sc O O O C C O O Sc Sc Sc", "tags": "100110001110111100110010000011100110110001111101011010011110000111001100121121222111221122211111122121222221211212221121221121112212211221112221111111111111111111111", "positions_angstrom": [[2.641, 7.08, 18.306], [8.002, 7.991, 5.937], [7.133, 3.147, 7.308], [7.884, 6.534, 9.378], [10.22, 3.542, 10.087], [8.863, 3.274, 5.4], [6.727, 7.056, 5.55], [1.797, 2.548, 8.387], [10.418, 7.363, 11.882], [2.68, 3.066, 11.822], [3.646, 8.524, 10.28], [3.029, 1.208, 6.473], [10.037, 9.922, 12.008], [6.069, 0.991, 10.788], [9.322, 3.488, 11.5], [3.438, 7.703, 11.676], [7.755, 9.486, 5.276], [6.931, 1.698, 5.051], [4.11, 3.112, 11.031], [2.423, 2.236, 13.27], [6.109, 5.636, 7.683], [7.339, 0.576, 7.412], [9.416, 1.956, 12.012], [2.779, 5.827, 8.289], [5.842, 5.8, 6.096], [6.678, 1.872, 8.178], [9.803, 2.257, 7.856], [6.895, 0.259, 5.853], [4.832, 9.102, 9.345], [10.507, 8.289, 14.32], [0.892, 7.626, 13.186], [10.271, 7.116, 8.068], [10.006, 3.238, 6.538], [1.303, 1.165, 12.81], [4.556, 1.622, 10.726], [5.298, 10.439, 5.855], [5.165, 5.965, 9.988], [6.618, 4.146, 12.662], [10.113, 4.796, 6.983], [2.876, 5.554, 6.689], [8.895, 7.682, 8.727], [7.004, 1.861, 9.746], [7.753, 3.902, 11.526], [7.91, 8.3, 12.202], [9.327, 8.542, 11.527], [1.888, 3.568, 14.038], [8.03, 8.326, 7.522], [3.692, 3.95, 9.735], [1.516, 6.285, 6.104], [3.791, 1.602, 13.8], [10.593, 0.882, 11.741], [4.183, 9.732, 8.021], [5.173, 3.879, 11.96], [0.881, 2.665, 5.888], [4.234, 6.1, 5.966], [9.242, 8.696, 9.904], [4.776, 7.574, 12.5], [5.849, 10.019, 10.194], [3.62, 5.556, 9.672], [3.01, 3.944, 6.496], [10.464, 6.344, 6.644], [6.355, 4.455, 5.281], [4.367, 0.51, 7.059], [10.106, 4.463, 12.484], [0.521, 1.088, 10.159], [6.31, 6.526, 8.991], [2.219, 2.569, 6.807], [7.271, 3.165, 5.695], [0.339, 2.338, 9.132], [5.776, 7.994, 8.698], [9.401, 7.14, 5.638], [5.075, 1.674, 7.961], [2.953, 9.558, 19.068], [9.588, 9.98, 23.665], [5.181, 6.457, 15.307], [6.019, 2.107, 18.503], [6.088, 8.516, 22.271], [7.667, 3.24, 18.234], [2.588, 0.739, 22.085], [2.589, 3.265, 22.273], [7.839, 0.773, 24.04], [7.776, 8.336, 18.766], [7.846, 6.954, 15.278], [7.51, 4.598, 19.508], [7.837, 7.398, 22.561], [4.337, 6.024, 24.032], [7.59, 7.294, 20.46], [6.856, 5.279, 15.384], [2.589, 9.982, 23.666], [4.339, 8.832, 24.092], [9.586, 0.734, 22.082], [6.202, 0.714, 19.94], [7.766, 1.995, 20.399], [6.067, 9.686, 14.33], [6.192, 4.151, 16.993], [4.386, 4.708, 19.383], [9.594, 8.059, 16.111], [4.339, 0.774, 24.036], [2.589, 8.514, 22.274], [8.7, 4.511, 16.53], [6.089, 5.99, 22.08], [2.536, 5.95, 19.962], [4.338, 2.149, 22.565], [9.588, 3.26, 22.276], [6.088, 4.733, 23.661], [7.835, 3.584, 24.091], [4.337, 7.4, 22.563], [4.395, 3.376, 17.929], [7.837, 8.832, 24.088], [5.742, 1.231, 14.078], [4.357, 1.465, 20.451], [0.84, 3.581, 24.091], [6.732, 5.621, 13.315], [6.089, 9.983, 23.665], [9.59, 8.511, 22.273], [0.836, 6.022, 24.041], [9.556, 0.927, 19.99], [4.375, 7.174, 20.403], [9.592, 5.983, 22.08], [2.513, 0.76, 19.934], [2.583, 5.988, 22.082], [4.339, 3.583, 24.091], [0.857, 2.029, 20.375], [1.072, 8.428, 18.654], [0.838, 7.394, 22.566], [6.042, 1.192, 15.993], [6.123, 5.92, 19.98], [0.547, 10.173, 19.542], [0.839, 8.831, 24.092], [7.838, 6.025, 24.032], [8.044, 9.22, 16.793], [2.588, 4.732, 23.664], [7.837, 2.146, 22.566], [1.086, 7.291, 20.411], [1.354, 4.629, 19.204], [0.839, 2.146, 22.565], [6.088, 3.266, 22.27], [2.754, 2.079, 18.383], [6.654, 3.278, 14.066], [0.702, 8.951, 16.807], [6.091, 0.74, 22.084], [9.588, 4.731, 23.665], [0.836, 0.771, 24.036], [8.076, 10.055, 19.778], [4.557, 8.297, 16.415], [0.357, 3.899, 16.529], [1.449, 4.808, 12.296], [9.469, 2.233, 18.385], [9.554, 7.599, 18.211], [0.93, 3.008, 18.428], [3.304, 4.15, 16.536], [10.379, 5.949, 16.031], [6.184, 7.066, 18.321], [6.619, 1.075, 12.263], [6.521, 7.819, 13.445], [2.222, 8.341, 12.539], [2.843, 6.171, 11.027], [3.042, 6.871, 15.64], [4.228, 7.203, 15.791], [9.955, 4.796, 16.376], [1.491, 6.166, 13.667], [5.84, 9.705, 18.562], [6.189, 9.79, 16.355], [1.993, 5.068, 15.485], [4.348, 8.196, 18.582]]}, "run_times": ["melt and quench of 2 cells with the learned potential PET-MAD, 64 runs (165 atoms): 2,082 to 5,912 s each on 4 vCPUs (AMD EPYC, Intel Xeon).", "r²SCAN relaxation, 128 runs (165 atoms): 123 to 1,053 s each on 16 vCPUs (AMD EPYC, Intel Xeon).", "HSE06 single point, 4 runs (165 atoms): 531 to 640 s each on 16 vCPUs (AMD EPYC, Intel Xeon)."]}